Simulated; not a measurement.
{"formula": "Ca4ScSn3", "space_group": "I4/mcm", "property": "Mössbauer parameters", "of": {"nucleus": "119Sn"}, "method": {"name": "r²SCAN", "program": "dft", "known_error": "In our tests its isomer shifts missed 27 measured ones by 0.12 mm/s on average, and its splittings were typically a quarter off, and too large for tin(II)."}, "notes": ["The parameters are for atoms at rest. Velocities are for the γ ray of 23.87 keV. The splitting has the sign of eQVzz, for the excited level's tabulated quadrupole moment Q of −132 mb (Stone, IAEA, INDC(NDS)-0833, 2021). A site's number counts its element's sites in the structure's order.", "The isomer shift is against CaSnO₃ or SnO₂, from the density at the nucleus by a straight line that is fitted to the measured shifts of 27 sites. How well it ranks similar crystals hasn't been tested.", "Spin–orbit coupling is left out, which can move the gradients at and beside Sn. In our tests it moved some heavy elements' by next to nothing, and Bi's in Bi₂Se₃ by over half."], "values": {"sites": {"Sn1": {"isomer_shift_mm_per_s": 1.92, "quadrupole_splitting_mm_per_s": -2.38, "Vzz_1e21_V_per_m2": 28.7, "asymmetry": 0, "Vzz_axis": "along c (towards a neighbouring Sn)"}, "Sn2": {"isomer_shift_mm_per_s": 1.8, "quadrupole_splitting_mm_per_s": 0.45, "Vzz_1e21_V_per_m2": -5.35, "asymmetry": 0.19, "Vzz_axis": "at right angles to c"}}, "mean_isomer_shift_mm_per_s": 1.84}, "structure": {"cell": {"a": 12.215, "c": 6.265}, "sites": [["Ca", "16k", 0.0854, 0.2139, 0], ["Sc", "4b", 0, 0.5, 0.25], ["Sn", "4a", 0, 0, 0.25], ["Sn", "8h", 0.1461, 0.6461, 0]], "relaxed_in": "r²SCAN", "starting_structure": "a guess, made by putting other elements into another crystal's structure, and relaxing or resizing it with learned potentials"}, "ground_state": {"method": "r²SCAN", "program": "dft", "energy_above_hull_meV_per_atom": 0, "magnetic_order": "none"}, "notes_on_the_results": {"notes": ["By Löwdin's projections, Sn1's valence shell holds 1.41 s and 3.40 p electrons, of which the p orbital along the axis of Vzz holds 0.81 electrons, and the two across it 1.29 each on average; Sn2's valence shell holds 1.46 s and 3.66 p electrons, of which the p orbital along the axis of Vzz holds 1.22 electrons, and the two across it 1.22 each on average. These counts move charge from anions to cations, so they compare only between sites with like neighbours, and to about 0.03 electron. In our tests such counts followed large changes of a gradient, but not always those of about 10%. In a few test crystals an s electron was worth about +3.6 mm/s of shift, and a p electron −0.4."]}, "run_times": {"this_property": ["r²SCAN single point with electric field gradients (16 atoms, 500 k-points): 20 s on 16 vCPUs (AMD EPYC).", "r²SCAN single point with electric field gradients (16 atoms, 180 k-points): 34 s on 4 vCPUs (AMD EPYC).", "r²SCAN single point (16 atoms, 180 k-points): 61 s on 4 vCPUs (AMD EPYC).", "Together these used 12 vCPU-minutes."]}}